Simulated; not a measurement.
{"formula": "GeO2", "space_group": "P4_2/mnm", "property": "point defect", "of": {"defect": "C on O's site"}, "method": {"name": "r²SCAN supercell at one k-point, searched from several starting structures in PBEsol, corrected for its size, and set against HSE06's band edges, with the energies of the states that are stable or nearly so from a larger supercell of 234 atoms", "program": "VASP 6.6.1, with our DFT code for the band edges and the permittivity, and pydefect 0.10.1 for the correction", "known_error": "Twenty-four acceptors' levels were 0.26 eV from measured ones on average, and mostly too deep; formation energies were 0.5 eV off for Schottky and Frenkel pairs, nearly all in halides, and a like calculation of neutral oxygen vacancies was 0.8 eV off; those tests had no larger supercell, with which 21 acceptors' error fell from 0.22 to 0.16 eV."}, "notes": ["Charges from 0 to −2 were calculated, in a supercell of 96 atoms whose images lie 10.5 Å apart. There, at one mean-value k-point, away from Γ, VASP relaxed nine defect structures with PBEsol, and then, with r²SCAN, the best at each charge that the defect held. A relaxation stops, often at its first step in the second functional, once it is predicted to gain under 4 meV more in the first or 8 meV in the second, and that gain is counted. One that runs out of steps may have up to 50 meV left. The size correction (after Kumagai and Oba) uses a static permittivity of 10.4 to 14.1 by axis.", "O₂ is taken as no richer than at 1000 K and 1 bar, and all else is at 0 K.", "The remaining notes are on the crystal's structure and ground state.", "The gap in r²SCAN is typically 20 to 30% too narrow, by our tests."], "caution": "Some of these results are doubtful; see the notes after them.", "structure": {"cell": {"a": 4.411, "c": 2.87}, "sites": [["Ge", "2a", 0, 0, 0], ["O", "4f", 0.306, 0.306, 0]], "relaxed_in": "r²SCAN", "starting_structure": "a measured one from the Crystallography Open Database"}, "values": {"host_band_gap_eV": 3.73, "stable_charges": [0, -1], "further_charges_may_be_stable": true, "transition_levels": [{"charges": "0/-1", "above_valence_band_eV": 2.15, "below_conduction_band_eV": 1.58}], "formation_energy_with_fermi_level_at_valence_band_top_eV": {"0": 4.89, "-1": 7.04}, "formation_energy_with_fermi_level_in_mid_gap_eV": 4.89, "growth_for_these_energies": {"favours_the_defect": "most", "chemical_potentials_from_elements_at_0_K_eV": {"C": 0.0, "O": -2.73}, "in_equilibrium_with": ["elemental C", "elemental Ge"]}, "unpaired_electrons": {"0": 0, "-1": 1}, "capture_of_a_carrier": {"charge_before": -1, "captures": "hole", "zero_phonon_line_eV": 2.15, "relaxation_energy_eV": 0.8, "mean_phonon_energy_meV": 71, "huang_rhys_factor": 11.4, "classical_barrier_to_nonradiative_capture_eV": 0.57, "emission_peak_if_radiative_eV": 1.35, "emission_width_at_300_K_eV": 0.6}}, "ground_state": {"method": "r²SCAN", "program": "our DFT code", "energy_above_hull_meV_per_atom": 0, "magnetic_order": "none"}, "notes_on_the_results": {"notes": ["Aligned by the mean electrostatic potential, HSE06's valence-band top lies 0.93 eV below r²SCAN's, and its conduction-band bottom 0.32 eV above r²SCAN's, whose gap is 2.48 eV with the supercell's settings. Unless it is said below, a deep level stays put while those edges move, so its depth changes by that edge's shift.", "With r²SCAN, VASP also relaxed the states that are stable or nearly so in a larger supercell, of 234 atoms whose images lie 13.5 Å apart, and corrected them likewise. That changed their energies by +0.01 eV at 0 and −0.04 eV at −1. The results include those changes, while the structures, the relaxation that follows a capture and any other state's energy are the first cell's. Counting from the valence-band top, the first cell alone gave (0/−1) at 2.20 eV.", "At a charge of −1, with one unpaired electron and 74% of the atoms' spin on one C, it has 3 Ge at 1.88 Å, where O had 3 Ge at 1.88 to 1.91 Å. At a charge of 0, it has 3 Ge at 1.95 Å, where O had 3 Ge at 1.88 to 1.91 Å.", "At a charge of −1 the defect can capture a hole from the valence-band top, which frees 2.15 eV. The atoms then move, by 1.3 amu^½ Å in mass-weighted distance, and give 0.80 eV to phonons, so the emission peaks at 1.35 eV. Of that relaxation, 0.35 eV is the correction for the cell's size, mostly for the ions' polarisation beyond it. The motion and its forces are only those within the cell. By the forces that set off that motion, the phonons' mean energy is 71 meV, and so the Huang–Rhys factor is 11. That makes the band 0.56 eV wide at half its height in the cold, and 0.60 eV at 300 K. The two states' parabolas cross 0.57 eV up, which is the classical barrier to capture without light. Any error in HSE06's gap passes into these energies. Stiff modes rule the phonons' mean energy, so the Huang–Rhys factor is a lower bound. In our tests in GaN, this method's emission peaks were 0.15 to 0.9 eV too low.", "No run was made at a positive charge, since the search stops where PBEsol shows no level of the defect's own for more holes, so such a state isn't ruled out.", "With the Fermi level at the valence-band top, the formation energy is 11.89 eV at a charge of −2. By these runs that charge is never stable, and in a larger cell the defect may not keep it.", "Only the nearest neighbours are listed, so longer bonds may be left out. HSE06 often makes so wide a gap too narrow, by a few tenths of an eV or, in the widest, by over 2 eV, so levels may lie further from one edge or both than is given, and one just inside the true gap may be missed. The edges' error also passes into the formation energies of charged states, and of those with a shallow or localised carrier."]}, "run_times": {"this_property": ["Our DFT code, r²SCAN single point (6 atoms, 160 k-points): 4 s on 4 vCPUs (AMD EPYC).", "Our DFT code, HSE06 single point (6 atoms, 200 k-points): 10 s on 16 vCPUs (AMD EPYC).", "Our DFT code, r²SCAN single point with band energies (6 atoms, 490 k-points, bands at 4 k-points): 6 s on 4 vCPUs (AMD EPYC).", "Our DFT code, r²SCAN DFPT Γ-point phonons, permittivity and Born charges with their ground state (6 atoms, 250 k-points, 250-point k-mesh for the density and further k-points of its own for the field's response): 24 s on 4 vCPUs (AMD EPYC).", "pydefect, finite-size charge corrections, 7 runs: 2 to 3 s each on 4 vCPUs (AMD EPYC), summing to 17 s.", "Its runs, timed or not, include those on the perfect crystal, and any on an element, but not those behind its hull of competing phases."]}}